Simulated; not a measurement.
{"formula": "BaZnSnS4", "space_group": "Fdd2", "property": "point defect", "of": {"defect": "S vacancy", "site": ["S", "16b", 0.1263, 0.4569, 0.8791]}, "method": {"name": "HSE06 supercell at one k-point, with the atoms held where r²SCAN+rVV10 left them after a search in PBEsol, and corrected for its size", "program": "VASP 6.6.1, with our DFT code for the band gap and the permittivities, and pydefect 0.10.1 for the correction", "known_error": "Seven anion vacancies' levels were 0.5 eV from measured ones on average."}, "notes": ["Only the nearest neighbours are listed, so longer bonds may be left out.", "The remaining notes are on the crystal's structure and ground state.", "The gap in r²SCAN+rVV10 is typically 20 to 30% too narrow, by our tests."], "caution": "Some of these results are doubtful; see the notes after them.", "structure": {"cell": {"a": 21.391, "b": 21.868, "c": 12.689}, "sites": [["Ba", "8a", 0, 0, 0.0034], ["Ba", "8a", 0, 0, 0.5], ["Ba", "16b", 0.001, 0.2482, 0.0019], ["Zn", "16b", 0.0723, 0.1253, 0.2143], ["Zn", "16b", 0.1115, 0.1246, 0.7501], ["Sn", "16b", 0.0701, 0.375, 0.2917], ["Sn", "16b", 0.1132, 0.3757, 0.752], ["S", "16b", 0.0277, 0.3759, 0.6327], ["S", "16b", 0.0327, 0.124, 0.8718], ["S", "16b", 0.0457, 0.1261, 0.3886], ["S", "16b", 0.0482, 0.3742, 0.1083], ["S", "16b", 0.1248, 0.4573, 0.3776], ["S", "16b", 0.1263, 0.4569, 0.8791], ["S", "16b", 0.125, 0.0431, 0.1294], ["S", "16b", 0.1245, 0.0432, 0.6266]], "relaxed_in": "r²SCAN+rVV10", "starting_structure": "a measured one from the Crystallography Open Database"}, "values": {"host_band_gap_eV": 3.42, "stable_charges": [2, 0], "further_charges_may_be_stable": true, "transition_levels": [{"charges": "+2/0", "above_valence_band_eV": 1.02, "below_conduction_band_eV": 2.4}]}, "ground_state": {"method": "r²SCAN+rVV10", "program": "our DFT code", "energy_above_hull_meV_per_atom": 10, "magnetic_order": "none"}, "notes_on_the_results": {"notes": ["Charges from +2 to 0 were calculated, in a supercell of 56 atoms whose images lie 12.4 Å apart. There, at one mean-value k-point, away from Γ, VASP relaxed nine defect structures with PBEsol, and then, with r²SCAN+rVV10, the best at each charge that the defect held. A relaxation stops, often at its first step in the second functional, once it is predicted to gain under 4 meV more in the first or 8 meV in the second, and that gain is counted. One that runs out of steps may have up to 50 meV left. The size correction (after Kumagai and Oba) uses a static permittivity of 7.5 to 9.1 by axis. Of three sites it is on the one that is lowest at a charge of +2, by 0.37 and 0.42 eV in PBEsol. Its other charges were started only there, and on another site its levels may differ. Of the eight sites that S has, only three were calculated.", "VASP then ran HSE06 on three of the defect's structures and on the perfect cell, with the atoms held. Those are the states that were stable in r²SCAN or might become so, and the hybrid hasn't tested any other charge. The valence-band top is the perfect cell's highest level, moved by r²SCAN's step from its k-point to the true top, and the gap of 3.4 eV is HSE06's by our DFT code. These values leave out spin–orbit coupling, which narrows the ground state's gap by 0.02 eV.", "As the Fermi level rises through the gap, the defect's charge seems to go from +2 to 0. (+2/0) lies 1.02 eV above the valence-band top and 2.40 eV below the conduction-band bottom. It takes more than one electron at once, but there the charge +1 lies 0.02 eV higher, so near that a negative U isn't shown. No negative state was found to be stable in the gap.", "Counting from the valence-band top, the study from r²SCAN+rVV10's energies, in the same gap, has (+2/+1) at 0.89 eV; (+1/0) at 0.93 eV.", "At a charge of +2, one Sn atom nearby moves 1.2 Å away from the site, and then has 4 S at 2.31 to 2.65 Å. At a charge of 0, its nearest Zn (at first 2.38 Å away) moves about 0.9 Å outwards, and its nearest Sn (at first 2.42 Å away) moves about 0.55 Å inwards.", "No run was made at a negative charge, since the search stops where PBEsol shows no level of the defect's own for more electrons, so such a state isn't ruled out.", "The study in r²SCAN has these doubts, which the hybrid hasn't tested. A separate search, for the crystal's doping limits, found this defect lower, with a formation energy at the valence-band top of 6.82 eV at a charge of −2, though perhaps on another site. So a stable charge or a level may be missing or wrong here.", "HSE06 often makes so wide a gap too narrow, by a few tenths of an eV or, in the widest, by over 2 eV, so levels may lie further from one edge or both than is given, and one just inside the true gap may be missed."]}, "run_times": {"this_property": ["Our DFT code, r²SCAN single point, 2 runs (56 atoms): 15 s (2×2×2 k-mesh) and 43 s (3×3×3 k-mesh) on 16 vCPUs (AMD EPYC).", "Our DFT code, r²SCAN single point with band energies, 2 runs (56 atoms, 2×2×2 k-mesh): 27 s (bands at 4 k-points) and 60 s (bands at 35 k-points) on 16 vCPUs (AMD EPYC).", "Our DFT code, HSE06 single point with band energies (56 atoms, 4 k-points, bands at 1 k-point): 11 min on 32 vCPUs (Intel Xeon).", "Our DFT code, r²SCAN single point with band energies (56 atoms, 3×3×3 k-mesh, bands at 4 k-points): 83 s on 16 vCPUs (Intel Xeon).", "Our DFT code, r²SCAN DFPT Γ-point phonons, permittivity and Born charges with their ground state (56 atoms, 16 k-points, further k-points of its own for the field's response): 20 min on 16 vCPUs (Intel Xeon).", "pydefect, finite-size charge corrections, 10 runs: 2 to 3 s each on 4 vCPUs, summing to 21 s.", "Its runs, timed or not, include those on the perfect crystal, and the semilocal search for the defect's structures."]}}